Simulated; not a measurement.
{"formula": "TlCuTeSe3", "space_group": "Cmcm", "property": "electric field gradients and quadrupole couplings", "method": {"name": "r²SCAN+rVV10", "program": "dft", "known_error": "In our tests on 74 crystals, 83 quadrupole couplings of various elements lay typically 10% from the measured ones, and within 25% four times in five, though small ones can be far off."}, "notes": ["The gradients are for atoms at rest. Vzz is the tensor's principal value of largest size. A coupling is the size of eQVzz/h, for the isotope's tabulated quadrupole moment Q (Stone, IAEA, INDC(NDS)-0833, 2021). A site's number counts its element's sites in the structure's order.", "Spin–orbit coupling is left out, which can move the gradients at and beside Tl and Te. In our tests it moved some heavy elements' by next to nothing, and Bi's in Bi₂Se₃ by over half.", "We haven't compared a gradient at Tl with measurement, so the known error doesn't cover it."], "caution": "Some of these results are doubtful; see the notes after them.", "values": {"sites": {"Tl": {"Vzz_1e21_V_per_m2": 8.97, "asymmetry": 0.74}, "Cu": {"Vzz_1e21_V_per_m2": 0.8, "asymmetry": 0.94, "Vzz_axis": "along a", "isotope": "63Cu", "quadrupole_coupling_size_MHz": 4.26, "highest_NQR_line_MHz": 2.43}, "Te": {"Vzz_1e21_V_per_m2": -27.2, "asymmetry": 0.08}, "Se1": {"Vzz_1e21_V_per_m2": 36.7, "asymmetry": 0.16}, "Se2": {"Vzz_1e21_V_per_m2": -13.7, "asymmetry": 0.25}}}, "structure": {"cell": {"a": 4.024, "b": 13.055, "c": 11.18}, "sites": [["Tl", "4c", 0, 0.271, 0.25], ["Cu", "4c", 0, 0.582, 0.25], ["Te", "4a", 0, 0, 0], ["Se", "4c", 0, 0.9681, 0.25], ["Se", "8f", 0, 0.3556, 0.5459]], "relaxed_in": "r²SCAN+rVV10", "starting_structure": "a calculated one from the Alexandria database"}, "ground_state": {"method": "r²SCAN+rVV10", "program": "dft", "energy_above_hull_meV_per_atom": 24, "magnetic_order": "none"}, "notes_on_the_results": {"notes": ["At Cu, a coarser mesh of k-points changes the gradient by 11%.", "By Löwdin's projections, Cu's d orbitals hold 9.74 electrons, and dxy + dx²−y² − (dxz + dyz)/2 − dz² is 0.00, with z along the axis of Vzz. These counts move charge from anions to cations, so they compare only between sites with like neighbours, and to about 0.03 electron. A positive imbalance makes Vzz more positive, but uneven p orbitals, which aren't counted, often outweigh it.", "At Tl, Te, Se1 and Se2, a coarser mesh of k-points may change the gradient by up to a quarter, or by 0.04 × 10²¹ V/m² where it is small.", "Where the asymmetry is near 1, Vzz's sign and axis say little."]}, "run_times": {"this_property": ["r²SCAN+rVV10 single point with electric field gradients, 2 runs (12 atoms): 28 s (288 k-points) and 31 s (648 k-points) on 16 vCPUs (Intel Xeon).", "r²SCAN+rVV10 single point (12 atoms, 288 k-points): 31 s on 16 vCPUs (Intel Xeon).", "Together these used 24 vCPU-minutes."]}}